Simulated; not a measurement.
{"series": "Knocking W, kicked with any ligands of its own, off bare W(110), along the normal, after a modification (6 in the cell, or 7.1 per nm²)", "what_changes": "the modifier, and with it the site", "about": "These values are gathered from the members' own records, and the series may have further members that aren't given here. A pair of members is compared in the methods that have both. The methods disagree on it if two put it in opposite orders, each by more than any stated margin, and it's otherwise too close to tell if one is within that margin. Signs are counted likewise. A percentage is null where the mean size is within the margin. Agreement between methods doesn't show that they're right.", "quantities": [{"quantity": "the least kick that takes it off, in eV", "methods_and_checks": ["Molecular dynamics in r²SCAN in VASP, on few k-points, with each threshold found to within 3%. Where surfaces are compared, each has one site, chosen for its few bonds to the host, and beside a foreign atom if any is. It needn't be the easiest site. A group's atoms all get the same velocity, and the threshold for a recoil of just one of them could be quite different. A sample was searched again in other functionals. Three thresholds in r²SCAN were checked against electron-beam damage. A threshold's largest part is the energy to free an atom, which was checked by 24 elements' cohesive energies, without zero-point or spin–orbit terms. In r²SCAN those are a mean of 0.36 eV (6%) off, and the differences between elements 0.51 eV (25%), of which 94% have the right sign. The three thresholds meet the marks that were set beforehand, but those differences miss theirs, of 20%, so a comparison between elemental solids is rough."], "members": [{"member": "added Cl: W from atom 54, with 12 bonds to Cl and W", "note": "WCl leaves. It probably has to squeeze past another atom.", "r²SCAN": 12.8}, {"member": "added F: W from atom 53, with 12 bonds to F and W", "note": "WF leaves. It probably has to squeeze past another atom.", "r²SCAN": 11.7}, {"member": "added H: W from atom 59, with 13 bonds to H and W", "note": "It probably has to squeeze past another atom.", "r²SCAN": 10.9}, {"member": "added O: W from atom 48, with 12 bonds to O and W", "note": "It probably has to squeeze past another atom. Its own record lists doubts.", "r²SCAN": 13.5}]}, {"quantity": "the frozen removal energy, in eV", "methods_and_checks": ["In VASP, on few k-points. The energy to take the kicked atoms far away with every atom frozen, theirs and the slab's, as single points on the r²SCAN structure. The slab and the free atoms are each neutral, and each the lowest that a few starting spins led to. The other methods start from r²SCAN's electronic states, and only rVV10 has long-range dispersion. Nothing relaxes, so it's more than a desorption energy. It can't be measured."], "members": [{"member": "added Cl: W from atom 54, with 12 bonds to Cl and W", "r²SCAN": 9.2, "r²SCAN+rVV10": 9.64, "PBEsol": 10.69, "RPBE": 8.55}, {"member": "added F: W from atom 53, with 12 bonds to F and W", "r²SCAN": 9.7, "r²SCAN+rVV10": 10.12, "PBEsol": 11.01, "RPBE": 8.82}, {"member": "added H: W from atom 59, with 13 bonds to H and W", "r²SCAN": 10.2, "r²SCAN+rVV10": 10.59, "PBEsol": 11.55, "RPBE": 9.51}, {"member": "added O: W from atom 48, with 12 bonds to O and W", "note": "Its own record lists doubts.", "r²SCAN": 11.37, "r²SCAN+rVV10": 11.79, "PBEsol": 12.61, "RPBE": 10.35}], "agreement": {"margin": 0.1, "all methods": {"on_each_member's_sign": {"agree": 4, "disagree": 0}, "on_each_pair's_order": {"agree": 6, "disagree": 0}}, "r²SCAN+rVV10 against r²SCAN": {"on_each_member's_sign": {"agree": 4, "disagree": 0}, "on_each_pair's_order": {"agree": 6, "disagree": 0}, "mean_difference": 0.418, "mean_absolute_difference_as_percent_of_the_mean_size": 4.1, "mean_absolute_difference_in_changes_between_members_as_percent_of_their_mean_size": 2.1}, "PBEsol against r²SCAN": {"on_each_member's_sign": {"agree": 4, "disagree": 0}, "on_each_pair's_order": {"agree": 6, "disagree": 0}, "mean_difference": 1.35, "mean_absolute_difference_as_percent_of_the_mean_size": 13.3, "mean_absolute_difference_in_changes_between_members_as_percent_of_their_mean_size": 11.3}, "RPBE against r²SCAN": {"on_each_member's_sign": {"agree": 4, "disagree": 0}, "on_each_pair's_order": {"agree": 6, "disagree": 0}, "mean_difference": -0.81, "mean_absolute_difference_as_percent_of_the_mean_size": 8.0, "mean_absolute_difference_in_changes_between_members_as_percent_of_their_mean_size": 18.5}}}]}